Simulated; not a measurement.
{"formula": "Ba3SiO", "space_group": "Imma", "property": "electric field gradients and quadrupole couplings", "method": {"name": "r²SCAN+rVV10", "program": "dft", "known_error": "In our tests on 74 crystals, 83 quadrupole couplings of various elements lay typically 10% from the measured ones, and within 25% four times in five, though small ones can be far off."}, "notes": ["The gradients are for atoms at rest. Vzz is the tensor's principal value of largest size. A coupling is the size of eQVzz/h, for the isotope's tabulated quadrupole moment Q (Stone, IAEA, INDC(NDS)-0833, 2021). A site's number counts its element's sites in the structure's order."], "caution": "The crystal's structure or ground state is in some doubt; see the notes after the results.", "values": {"sites": {"Ba1": {"Vzz_1e21_V_per_m2": -10.8, "asymmetry": 0.02, "isotope": "137Ba", "quadrupole_coupling_size_MHz": 61.7, "highest_NQR_line_MHz": 30.9}, "Ba2": {"Vzz_1e21_V_per_m2": -13.6, "asymmetry": 0.06, "isotope": "137Ba", "quadrupole_coupling_size_MHz": 77.8, "highest_NQR_line_MHz": 38.9}, "Si": {"Vzz_1e21_V_per_m2": 0.24, "asymmetry": 0.29}, "O": {"Vzz_1e21_V_per_m2": 0.71, "asymmetry": 0.46, "Vzz_axis": "towards a neighbouring Ba", "isotope": "17O", "quadrupole_coupling_size_MHz": 0.438, "highest_NQR_line_MHz": 0.126}}}, "structure": {"cell": {"a": 7.521, "b": 10.699, "c": 7.541}, "sites": [["Ba", "4e", 0, 0.25, 0.0781], ["Ba", "8g", 0.25, 0.5404, 0.25], ["Si", "4e", 0, 0.25, 0.5104], ["O", "4a", 0, 0, 0]], "relaxed_in": "r²SCAN+rVV10", "starting_structure": "a guess, made by putting other elements into another crystal's structure, and relaxing or resizing it with learned potentials"}, "ground_state": {"method": "r²SCAN+rVV10", "program": "dft", "energy_above_hull_meV_per_atom": 0, "magnetic_order": "none"}, "notes_on_the_results": {"notes": ["By Löwdin's projections, O's p orbital along the axis of Vzz holds 1.65 electrons, and the two across it 1.67 each on average. These counts move charge from anions to cations, so they compare only between sites with like neighbours, and to about 0.03 electron. In our tests an imbalance of under 0.2 electron followed the gradient poorly.", "The remaining notes are on the crystal's structure and ground state.", "In r²SCAN+rVV10, a gap as narrow as this crystal's is often half the real one, or less."]}, "run_times": {"this_property": ["r²SCAN+rVV10 single point with electric field gradients (10 atoms, 5×5×5 k-mesh): 30 s on 4 vCPUs (Intel Xeon).", "r²SCAN+rVV10 single point (10 atoms, 5×5×5 k-mesh): 20 s on 4 vCPUs (AMD EPYC).", "Together these used 3.3 vCPU-minutes."]}}